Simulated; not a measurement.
{"formula": "ZrTaMo", "space_group": "Imma", "property": "electric field gradients and quadrupole couplings", "method": {"name": "r²SCAN", "program": "dft", "known_error": "In our tests on 74 crystals, 83 quadrupole couplings of various elements lay typically 10% from the measured ones, and within 25% four times in five, though small ones can be far off."}, "notes": ["The gradients are for atoms at rest. Vzz is the tensor's principal value of largest size. A coupling is the size of eQVzz/h, for the isotope's tabulated quadrupole moment Q (Stone, IAEA, INDC(NDS)-0833, 2021).", "Spin–orbit coupling is left out, which can move the gradients at and beside Ta. In our tests it moved some heavy elements' by next to nothing, and Bi's in Bi₂Se₃ by over half."], "caution": "Some of these results are doubtful; see the notes after them.", "values": {"sites": {"Zr": {"Vzz_1e21_V_per_m2": -0.84, "asymmetry": 0.02, "isotope": "91Zr", "quadrupole_coupling_size_MHz": 3.57, "highest_NQR_line_MHz": 1.07}, "Ta": {"Vzz_1e21_V_per_m2": -6.13, "asymmetry": 0.77, "isotope": "181Ta", "quadrupole_coupling_size_MHz": 470, "highest_NQR_line_MHz": 94.4}, "Mo": {"Vzz_1e21_V_per_m2": 4.53, "asymmetry": 0.36, "Vzz_axis": "at 20° to its shortest bond (to Mo)", "isotope": "95Mo", "quadrupole_coupling_size_MHz": 2.41, "highest_NQR_line_MHz": 0.705}}}, "structure": {"cell": {"a": 5.313, "b": 5.644, "c": 7.679}, "sites": [["Zr", "4e", 0, 0.25, 0.6237], ["Ta", "4a", 0, 0, 0], ["Mo", "4c", 0.25, 0.25, 0.25]], "relaxed_in": "r²SCAN", "starting_structure": "a calculated one from the Alexandria database"}, "ground_state": {"method": "r²SCAN", "program": "dft", "energy_above_hull_meV_per_atom": 30, "magnetic_order": "none"}, "notes_on_the_results": {"notes": ["By Löwdin's projections, Mo's d orbitals hold 5.44 electrons, and dxy + dx²−y² − (dxz + dyz)/2 − dz² is −0.02, with z along the axis of Vzz. These counts move charge from anions to cations, so they compare only between sites with like neighbours, and to about 0.03 electron. A positive imbalance makes Vzz more positive, but uneven p orbitals, which aren't counted, often outweigh it.", "At Zr and Ta, a coarser mesh of k-points may change the gradient by up to a quarter, or by 0.04 × 10²¹ V/m² where it is small."]}, "run_times": {"this_property": ["r²SCAN single point with electric field gradients (6 atoms, 3,456 k-points): 17 s on 16 vCPUs (AMD EPYC).", "r²SCAN single point with electric field gradients (6 atoms, 1,536 k-points): 25 s on 4 vCPUs (AMD EPYC).", "r²SCAN single point (6 atoms, 800 k-points): 16 s on 4 vCPUs (AMD EPYC).", "Together these used 7.3 vCPU-minutes."]}}